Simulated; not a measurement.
{"formula": "RhSbAs", "space_group": "P2_1/c", "property": "point defect", "of": {"defect": "P on As's site"}, "method": {"name": "r²SCAN supercell at one k-point, searched from several starting structures in PBEsol, corrected for its size, and set against HSE06's band edges", "program": "VASP 6.6.1, with our DFT code for the band edges and the permittivity, and pydefect 0.10.1 for the correction"}, "notes": ["Charges from +2 to −2 were calculated, in a supercell of 72 atoms whose images lie 11.7 Å apart. There, at one mean-value k-point, away from Γ, VASP relaxed 15 defect structures with PBEsol, and then, with r²SCAN, the best at each charge that the defect held. A relaxation stops, often at its first step in the second functional, once it is predicted to gain under 4 meV more in the first or 8 meV in the second, and that gain is counted. One that runs out of steps may have up to 50 meV left. The size correction (after Kumagai and Oba) uses a static permittivity of 29 to 31 by axis, from our DFT code's perturbation theory with r²SCAN. That functional gives this crystal a direct gap of only 0.50 eV, so the permittivity is a rough one, from a coarse k-mesh that avoids the points of high symmetry.", "An electron that might trap itself beside it wasn't sought. Only the nearest neighbours are listed, so longer bonds may be left out."], "caution": "The crystal's structure or ground state is in some doubt; see the notes after the results.", "values": {"host_band_gap_eV": 0.59, "stable_charges": [0], "transition_levels": [], "formation_energy_with_fermi_level_at_valence_band_top_eV": {"0": 0.09}, "formation_energy_with_fermi_level_in_mid_gap_eV": 0.09, "growth_for_these_energies": {"favours_the_defect": "most", "chemical_potentials_from_elements_at_0_K_eV": {"P": -0.58, "As": -0.38}, "in_equilibrium_with": ["solid RhSbP (structure by analogy)"]}}, "structure": {"cell": {"a": 6.384, "b": 6.352, "c": 6.433, "beta": 114.83}, "sites": [["Rh", "4e", 0.2152, 0.008, 0.2062], ["Sb", "4e", 0.3445, 0.6285, 0.134], ["As", "4e", 0.1524, 0.1368, 0.8252]], "relaxed_in": "r²SCAN", "starting_structure": "a calculated one from the Materials Project"}, "ground_state": {"method": "r²SCAN", "program": "our DFT code", "energy_above_hull_meV_per_atom": 0, "magnetic_order": "none"}, "notes_on_the_results": {"notes": ["Aligned by the mean electrostatic potential, HSE06's valence-band top lies 0.17 eV below r²SCAN's, and its conduction-band bottom level with r²SCAN's, whose gap is 0.42 eV with the supercell's settings. These values leave out spin–orbit coupling, which narrows the ground state's gap by 0.03 eV. Unless it is said below, a deep level stays put while those edges move, so its depth changes by that edge's shift.", "The defect is neutral at every Fermi level, with no level in the gap.", "At a charge of 0, it has 3 Rh at 2.36 to 2.40 Å and 1 Sb at 2.61 Å, where As had 3 Rh at 2.46 Å and 1 Sb at 2.67 Å.", "The remaining notes are on the crystal's structure and ground state.", "In r²SCAN, a gap as narrow as this crystal's is often half the real one, or less."], "on_the_method": {"known_error": "This sort of defect wasn't checked systematically, but donors' levels deeper than 0.1 eV were 0.4 eV from measured ones on average, and anion vacancies' 0.6 eV; formation energies were 0.5 eV off for Schottky and Frenkel pairs, nearly all in halides, and a like calculation of neutral oxygen vacancies was 0.8 eV off."}}, "run_times": {"this_property": ["Our DFT code, r²SCAN single point (12 atoms, 40 k-points): 6 s on 4 vCPUs (AMD EPYC 9R45).", "Our DFT code, HSE06 single point with band energies (12 atoms, 72 k-points, bands at 8 k-points): 3.7 min on 16 vCPUs (AMD EPYC).", "Our DFT code, r²SCAN single point with band energies (12 atoms, 90 k-points, bands at 4 k-points): 15 s on 4 vCPUs (AMD EPYC).", "Our DFT code, r²SCAN DFPT permittivity and Born charges with their ground state (12 atoms, 36 k-points): 2.7 min on 16 vCPUs (AMD EPYC).", "Our DFT code, r²SCAN DFPT Γ-point phonons with their ground state (12 atoms, 36 k-points): 12 min on 16 vCPUs (AMD EPYC).", "pydefect, finite-size charge corrections, 12 runs: 2 to 3 s each on 4 vCPUs (AMD EPYC), summing to 26 s.", "Its runs, timed or not, include those on the perfect crystal, and any on an element, but not those behind its hull of competing phases."]}}